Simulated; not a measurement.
{"formula": "CaRuF6", "space_group": "C2/m", "property": "orbital make-up of the electronic states", "method": {"name": "r²SCAN+rVV10, with Löwdin's projections of the states", "program": "our DFT code", "known_error": "In our tests on 61 crystals, our DFT code and VASP agreed within 0.05 eV on a centre and 1 point on a share nine times in ten, but another choice of orbitals often changes a share by 10 to 60% of itself, and typically moves a centre by 0.1 eV, or by 0.3 for an early metal's d and 0.7 for a metal's p."}, "notes": ["Our DFT code projects the states on free atoms' orbitals, made orthogonal by Löwdin's method, and our own script averages over energy, so counts and shares are approximate.", "A shell's centre is the mean energy of the middle 80% of its filled states, over all its element's atoms, and its marks are the means around their 10% and 90% points. Its count includes its share of the bonds, so a formally empty shell has one too.", "What a shell has below the lowest energy that is counted, as in the 2s bands of N, O and F, is left out, so its count can be short.", "Energies are from the valence-band top, and states are counted down to −12 eV. A shell may have gaps between its marks, so its centre is a mean and needn't be a level. Weight in a distant band can pull a mark far out, and the centre too.", "The shares of the highest filled and the lowest empty state are means over any states that are degenerate with them. Those within 0.3 eV can differ, since a flatter band nearby can outweigh that state.", "The rest of the states lies in shells that aren't named, such as most elements' outer s, or in no orbital, as between the atoms. Most metals' empty p shells aren't projected on, so their neighbours' counts and shares take in part of that weight.", "The empty d shell of Ca is projected on for the shares, and not for the counts.", "The d shell of Ca is wide enough to take in part of the neighbours' states, so its weight in the filled states can be too high.", "The remaining notes are on the crystal's structure and ground state.", "Without a U, the gap in r²SCAN+rVV10 of a compound with moments on an open d shell can be several times too narrow.", "r²SCAN+rVV10 can choose the wrong magnetic order, or give one to a crystal that really has none."], "caution": "The crystal's structure or ground state is in some doubt; see the notes after the results.", "values": {"filled_shells": {"Ru 4d": {"electrons_per_atom": 5.6, "centre_eV": -3.98, "lower_mark_eV": -7.3, "upper_mark_eV": -0.3}, "F 2p": {"electrons_per_atom": 5.6, "centre_eV": -4.77, "lower_mark_eV": -6.7, "upper_mark_eV": -3.3}}, "shares_within_0.3_eV_of_the_valence_band_top_percent": {"Ru 4d": 73, "F 2p": 24, "Ca 3d": 1, "the rest": 2}, "shares_within_0.3_eV_of_the_conduction_band_bottom_percent": {"Ru 4d": 75, "F 2p": 23, "Ca 3d": 1, "the rest": 1}, "shares_of_the_highest_filled_state_percent": {"Ru 4d": 72, "F 2p": 26, "the rest": 2}, "shares_of_the_lowest_empty_state_percent": {"Ru 4d": 74, "F 2p": 23, "Ca 3d": 1, "the rest": 1}}, "structure": {"cell": {"a": 5.434, "b": 7.711, "c": 5.111, "beta": 100.85}, "sites": [["Ca", "2a", 0, 0, 0], ["Ru", "2d", 0, 0.5, 0.5], ["F", "4i", 0.2241, 0, 0.6726], ["F", "8j", 0.1718, 0.3359, 0.7616]], "relaxed_in": "r²SCAN+rVV10", "starting_structure": "a calculated one from the Alexandria database"}, "ground_state": {"method": "r²SCAN+rVV10", "program": "our DFT code", "energy_above_hull_meV_per_atom": 23, "magnetic_order": "antiferromagnetic"}, "notes_on_the_results": {"notes": ["The remaining notes are on the crystal's structure and ground state.", "The crystal lies 23 meV per atom above another structure of this formula, one built by analogy in space group R-3.", "The ground state leaves out spin–orbit coupling, which is strong on Ru, and can change or remove the moments, and with them the order and any gap."]}, "run_times": {"this_property": ["Our DFT code, r²SCAN+rVV10 single point with density of states, 2 runs (16 atoms, 140 k-points, 936-point k-mesh for the density of states, spin-polarised): 50 to 62 s each on 16 vCPUs (AMD EPYC).", "Of these, the runs added for the analysis of the shells (methods run: r²SCAN+rVV10) used 13 vCPU-minutes.", "Of these, the runs added for the analysis of the band edges (methods run: r²SCAN+rVV10) used 17 vCPU-minutes.", "A calculation may also rest on runs that weren't added for it."]}}